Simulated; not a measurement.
{"formula": "Ba2GeSi", "space_group": "P2_1/m", "property": "electric field gradients and quadrupole couplings", "method": {"name": "r²SCAN", "program": "dft", "known_error": "In our tests on 74 crystals, 83 quadrupole couplings of various elements lay typically 10% from the measured ones, and within 25% four times in five, though small ones can be far off."}, "notes": ["The gradients are for atoms at rest. Vzz is the tensor's principal value of largest size. A coupling is the size of eQVzz/h, for the isotope's tabulated quadrupole moment Q (Stone, IAEA, INDC(NDS)-0833, 2021). A site's number counts its element's sites in the structure's order."], "caution": "Some of these results are doubtful; see the notes after them.", "structure": {"cell": {"a": 6.542, "b": 4.232, "c": 9.707, "beta": 105.6}, "sites": [["Ba", "2e", 0.2049, 0.25, 0.4298], ["Ba", "2e", 0.7086, 0.25, 0.9323], ["Ge", "2e", 0.6569, 0.25, 0.2811], ["Si", "2e", 0.1614, 0.25, 0.7798]], "relaxed_in": "r²SCAN", "starting_structure": "a calculated one from the Alexandria database"}, "values": {"sites": {"Ba1": {"Vzz_1e21_V_per_m2": 2.85, "asymmetry": 0.57, "Vzz_axis": "towards a neighbouring Ge", "isotope": "137Ba", "quadrupole_coupling_size_MHz": 16.3, "highest_NQR_line_MHz": 8.56}, "Ba2": {"Vzz_1e21_V_per_m2": 2.46, "asymmetry": 0.62, "Vzz_axis": "towards a neighbouring Si", "isotope": "137Ba", "quadrupole_coupling_size_MHz": 14.1, "highest_NQR_line_MHz": 7.47}, "Ge": {"Vzz_1e21_V_per_m2": -9.87, "asymmetry": 0.86, "isotope": "73Ge", "quadrupole_coupling_size_MHz": 46.8, "highest_NQR_line_MHz": 7.31}, "Si": {"Vzz_1e21_V_per_m2": -4.08, "asymmetry": 0.86}}}, "ground_state": {"method": "r²SCAN", "program": "dft", "energy_above_hull_meV_per_atom": 6, "magnetic_order": "none"}, "notes_on_the_results": {"notes": ["At Ge and Si, a coarser mesh of k-points may change the gradient by up to a quarter, or by 0.04 × 10²¹ V/m² where it is small.", "Where the asymmetry is near 1, Vzz's sign and axis say little."]}, "run_times": {"this_property": ["r²SCAN single point with electric field gradients, 2 runs (8 atoms): 12 s (700 k-points) and 30 s (1,540 k-points) on 16 vCPUs (AMD EPYC)."]}}